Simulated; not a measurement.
{"formula": "PmOCl", "space_group": "P4/nmm", "property": "band gap", "method": {"name": "HSE06, without phonons or spin–orbit coupling", "program": "our DFT code"}, "notes": ["Real 4f levels can lie within the gap, and absorb light below it.", "The remaining notes are on the crystal's structure and ground state.", "Pm is calculated as trivalent, with its 4f electrons held in the core, so their moment and levels are left out. Its PAW file is pslibrary's, regenerated with an added f projector that was set by agreement with VASP."], "caution": "The crystal's structure or ground state is in some doubt; see the notes after the results.", "values": {"band_gap_eV": 6.13, "gap_type": "direct", "valence_top_at": "Γ", "conduction_bottom_at": "Γ", "least_direct_gap_eV": 6.13}, "structure": {"origin_choice": 2, "cell": {"a": 4.016, "c": 6.773}, "sites": [["Pm", "2c", 0.25, 0.25, 0.1729], ["O", "2a", 0.75, 0.25, 0], ["Cl", "2c", 0.25, 0.25, 0.6284]], "relaxed_in": "r²SCAN", "starting_structure": "a calculated one from the Open Quantum Materials Database"}, "ground_state": {"method": "r²SCAN", "program": "our DFT code", "energy_above_hull_meV_per_atom": 0, "band_gap_eV": 5.26, "magnetic_order_without_4f_moments": "none"}, "notes_on_the_results": {"notes": ["The remaining notes are on the crystal's structure and ground state.", "Learned potentials relaxed some other structures of this formula and put them higher, and DFT didn't calculate them, so one may still be lower."], "on_the_method": {"known_error": "In our tests on 19 crystals other than halides to which it gave over 6 eV, HSE06 missed the measured gap, mostly an edge of absorption, by 0.65 eV on average, and was usually too narrow."}}, "run_times": {"this_property": ["Our DFT code, HSE06 single point with band energies (6 atoms, 75 k-points, bands at 7 k-points): 37 s on 16 vCPUs (Intel Xeon)."]}}